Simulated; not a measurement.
{"material": "amorphous SiO₂/largely crystalline HfO₂ with an oxide layer of 50% Mo and 50% Ta", "family": "dipole layers between amorphous silica and largely crystalline hafnia", "design": {"dopant": "Mo", "codopant": "Ta", "share": 50}, "added_cations_1e14_per_cm2": {"Mo": 3.63, "Ta": 3.63}, "method": "Learned potentials made this structure. NEP89 quenched the two films, and PET-MAD relaxed them, and then, with every mass set to 25 u, melted the middle of the stack at 5000 K, held it at 3200 K for 4.5 ps, cooled it to 1400 K in 9 ps and then to 100 K, and relaxed it. r²SCAN at 500 eV (PAW, Γ point, dipole correction) then relaxed it for up to 12 steps, towards 0.12 eV/Å. Atoms tagged 0 stayed where the potentials put them, and those tagged 2 moved as one body. The undoped stacks' and crystalline oxides' values were calculated beforehand in the DFT code, with the same PAW files. A threshold shift is the vacuum step of a blank, which is the same stack with a layer of HfO₂, less this stack's.", "check_against_measurements": "This method missed its check: for six elements, differences between mean shifts were 0.32 V off, where 0.25 was allowed and predicting no change gives 0.44. That supports a large change's direction, and not its size. The other quantities are unchecked. No measured shift was compared for Mo.", "limits": "There is no silicon channel, gate metal or fixed charge, and the layer was put at the interface by hand. The potentials have no explicit long-range electrostatics. PET-MAD's energies favour large dipoles more than r²SCAN's do, so it probably exaggerates differences between layers. The slab's free faces can set its gap. The melt's height is fixed by an assumed volume for each oxide, which the added thickness mostly repeats.", "note": "This is one small glass. Its step scatters from glass to glass by 0.6 to 1.2 V, depending on the layer, so only the mean of many is a prediction. A state's shares are as the DFT code divides it among the atoms, and another division would give other shares.", "zero_of_the_shifts": "The blank only adds HfO₂ to HfO₂, which should shift nothing, yet its vacuum step lies 0.26 ± 0.05 V from that of the stack with no layer, for an unknown cause. So the zero of these shifts is unsure by about that much, and those from the blank were mostly more negative than the measured ones.", "threshold_shift_of_all_cells_V": {"mean": -0.344, "standard_error": 0.074, "cells": 125, "mean_from_the_stack_with_no_layer": -0.078}, "r2SCAN": {"vacuum_step_hafnia_less_silica_eV": -0.269, "slab_gap_eV": 1.641, "highest_filled_state_shares": {"Si": 0.0, "O": 0.94, "Hf": 0.05, "Ta": 0.0, "Mo": 0.0}, "lowest_empty_state_shares": {"Si": 0.02, "O": 0.39, "Hf": 0.02, "Ta": 0.0, "Mo": 0.57}, "threshold_shift_V": -1.336, "largest_force_left_eV_per_angstrom": 0.075, "dopants": {"Mo": {"effective_coordination_number": 3.9, "oxygen_bond_angstrom": 1.784, "share_of_its_oxygens_on_Si": 0.18, "share_of_its_oxygens_on_Hf": 0.47}, "Ta": {"effective_coordination_number": 5.37, "oxygen_bond_angstrom": 1.962, "share_of_its_oxygens_on_Si": 0.1, "share_of_its_oxygens_on_Hf": 0.65}}, "Si_O_Si_bridges": 44, "oxygens_on_one_Si": 8, "O_O_bonds": 0}, "structure_from_the_learned_potentials": {"cell_angstrom": [10.5, 10.5, 31.0], "elements": "Si Si O O Si O O Si O Si Si Si O O O O Si Si O O O O Si O O O O O Si O Si O O O O O Si O Si O Si O O O O O O O O O Si O Si Si Si Si O Si O O O O O Si Si O O O O O O Si O Hf O Hf O O O O O O O O O Hf O Hf Hf O O O O O O Hf Hf O Hf Hf O O O O O O Hf Hf O Hf Hf Hf O O Hf O Hf O O Hf O Hf O O Hf Hf O Hf O O O O O O Hf O O O O Hf O Hf O O O O Ta O O Ta O O O O Mo Ta O O O O O O O O O O Mo O Mo Ta Mo O O O", "tags": "011000010001101000101101010110100101011010111000000101110001111011010101222121111121211212211212111121122221112122212222222212112221112211221111111111111111111111111111111111", "positions_angstrom": [[4.136, 7.156, 6.59], [7.802, 9.702, 12.113], [7.744, 2.859, 11.425], [8.192, 3.64, 8.909], [0.783, 10.255, 6.242], [3.46, 0.611, 9.274], [5.888, 6.121, 8.809], [4.043, 5.305, 12.624], [10.328, 5.417, 8.187], [1.398, 2.364, 6.736], [1.23, 7.497, 6.161], [6.479, 7.225, 13.176], [9.293, 9.402, 11.533], [1.045, 3.868, 6.312], [2.93, 2.724, 10.614], [9.166, 0.664, 9.107], [3.33, 0.616, 7.667], [4.938, 7.411, 9.206], [5.086, 6.475, 13.013], [4.761, 0.127, 7.128], [5.699, 2.139, 12.836], [7.62, 6.104, 13.26], [5.347, 4.935, 7.787], [3.069, 0.305, 11.847], [4.253, 4.158, 8.696], [6.904, 8.339, 12.06], [7.31, 9.97, 7.343], [1.505, 6.332, 9.943], [10.234, 8.102, 11.366], [4.71, 5.647, 6.471], [8.718, 3.655, 10.43], [0.608, 2.029, 8.117], [0.932, 1.259, 5.607], [1.057, 0.765, 10.364], [3.703, 7.352, 8.149], [4.615, 4.625, 11.253], [5.804, 9.42, 7.412], [5.502, 2.334, 10.22], [9.026, 5.621, 12.613], [8.168, 1.87, 6.962], [10.446, 1.57, 9.508], [9.794, 10.191, 6.839], [7.181, 5.355, 17.746], [6.992, 0.353, 11.324], [2.656, 6.084, 12.277], [0.265, 6.257, 5.718], [1.03, 7.616, 7.791], [5.348, 8.243, 6.343], [2.071, 10.156, 7.26], [5.714, 8.797, 8.915], [7.937, 3.423, 7.335], [10.118, 2.851, 10.417], [8.584, 0.428, 7.586], [2.618, 1.137, 10.511], [4.328, 3.471, 10.171], [2.437, 7.089, 11.027], [6.418, 3.913, 7.158], [10.377, 4.962, 6.625], [2.784, 7.264, 5.733], [3.98, 7.486, 10.562], [1.391, 8.358, 11.462], [8.887, 5.126, 11.061], [2.983, 7.072, 18.196], [0.256, 6.779, 8.956], [6.471, 1.889, 11.46], [9.941, 6.967, 12.484], [2.973, 2.084, 7.037], [9.763, 7.625, 9.865], [0.846, 8.879, 5.391], [9.542, 4.4, 13.528], [8.918, 4.305, 6.38], [9.435, 0.158, 14.458], [3.684, 0.372, 25.545], [10.304, 7.37, 24.081], [6.17, 2.121, 23.781], [5.573, 5.652, 21.1], [6.168, 5.62, 23.788], [7.448, 6.196, 20.406], [0.622, 2.436, 19.477], [3.166, 2.128, 20.676], [4.121, 9.444, 16.591], [5.313, 7.497, 21.913], [0.919, 9.118, 23.789], [3.412, 5.317, 20.684], [0.917, 5.621, 23.795], [4.432, 2.342, 14.282], [6.709, 0.822, 20.595], [2.391, 2.121, 25.173], [3.217, 0.079, 17.988], [8.933, 3.869, 25.55], [8.894, 2.126, 23.586], [6.109, 7.727, 16.941], [4.66, 0.091, 21.886], [3.647, 2.128, 23.589], [1.151, 0.369, 21.902], [10.304, 3.87, 24.078], [1.372, 2.258, 21.3], [0.733, 4.024, 21.933], [6.986, 0.423, 18.622], [5.124, 2.214, 20.506], [6.169, 9.119, 23.786], [4.647, 4.822, 16.941], [1.72, 4.615, 17.875], [3.645, 9.118, 23.593], [3.682, 3.87, 25.548], [8.891, 5.619, 23.593], [2.39, 5.619, 25.178], [2.77, 9.716, 21.78], [10.436, 7.075, 22.052], [6.274, 9.29, 21.227], [2.39, 9.119, 25.176], [9.936, 9.157, 17.662], [8.933, 0.373, 25.54], [8.931, 7.37, 25.551], [7.639, 9.119, 25.174], [2.953, 9.616, 19.753], [10.307, 0.371, 24.073], [6.492, 3.869, 25.599], [3.642, 5.619, 23.591], [7.641, 2.121, 25.17], [3.682, 7.369, 25.546], [5.057, 0.371, 24.075], [6.494, 0.372, 25.599], [1.242, 3.869, 25.605], [1.648, 5.845, 21.651], [7.639, 5.619, 25.176], [1.708, 6.42, 15.14], [3.64, 5.227, 18.583], [1.244, 0.371, 25.599], [1.241, 7.372, 25.609], [6.491, 7.371, 25.602], [2.345, 7.829, 21.247], [10.478, 8.71, 19.684], [8.882, 0.072, 18.418], [5.053, 3.87, 24.074], [8.893, 9.116, 23.591], [0.455, 7.169, 17.51], [6.787, 10.302, 16.524], [0.919, 2.122, 23.786], [5.054, 7.368, 24.075], [8.508, 7.697, 18.423], [9.18, 7.368, 20.561], [3.876, 4.157, 13.741], [6.246, 8.991, 19.276], [2.158, 1.59, 17.213], [2.631, 1.266, 14.355], [0.869, 2.846, 17.659], [6.309, 8.114, 14.531], [8.117, 10.166, 13.645], [9.335, 3.551, 15.277], [9.622, 2.659, 17.098], [9.584, 5.573, 15.892], [0.301, 10.412, 13.479], [5.178, 3.809, 19.204], [5.602, 9.46, 15.573], [6.178, 3.664, 17.173], [0.865, 6.258, 19.876], [5.078, 0.114, 14.39], [5.449, 3.777, 21.872], [2.7, 8.992, 14.106], [8.134, 8.81, 21.252], [9.702, 9.788, 15.758], [5.241, 2.433, 16.015], [9.379, 1.765, 14.575], [5.234, 6.474, 19.239], [4.806, 0.99, 18.743], [6.799, 6.99, 18.324], [0.809, 3.802, 15.77], [2.109, 10.376, 13.384], [1.74, 7.965, 19.271], [0.79, 5.782, 16.387], [7.534, 3.77, 15.73], [1.454, 9.455, 17.802], [7.047, 2.366, 18.197]]}, "structure_after_r2SCAN": {"cell_angstrom": [10.5, 10.5, 31.0], "elements": "Si Si O O Si O O Si O Si Si Si O O O O Si Si O O O O Si O O O O O Si O Si O O O O O Si O Si O Si O O O O O O O O O Si O Si Si Si Si O Si O O O O O Si Si O O O O O O Si O Hf O Hf O O O O O O O O O Hf O Hf Hf O O O O O O Hf Hf O Hf Hf O O O O O O Hf Hf O Hf Hf Hf O O Hf O Hf O O Hf O Hf O O Hf Hf O Hf O O O O O O Hf O O O O Hf O Hf O O O O Ta O O Ta O O O O Mo Ta O O O O O O O O O O Mo O Mo Ta Mo O O O", "tags": "011000010001101000101101010110100101011010111000000101110001111011010101222121111121211212211212111121122221112122212222222212112221112211221111111111111111111111111111111111", "positions_angstrom": [[4.136, 7.156, 6.59], [7.902, 9.816, 12.25], [7.742, 2.95, 11.44], [8.192, 3.64, 8.909], [0.783, 10.255, 6.242], [3.46, 0.611, 9.274], [5.888, 6.121, 8.809], [4.092, 5.393, 12.65], [10.328, 5.417, 8.187], [1.398, 2.364, 6.736], [1.23, 7.497, 6.161], [6.508, 7.337, 13.313], [9.352, 9.464, 11.588], [1.045, 3.868, 6.312], [2.918, 2.755, 10.587], [9.166, 0.664, 9.107], [3.33, 0.616, 7.667], [4.938, 7.411, 9.206], [5.142, 6.574, 12.996], [4.761, 0.127, 7.128], [5.738, 2.26, 12.907], [7.654, 6.202, 13.329], [5.347, 4.935, 7.787], [3.078, 0.394, 11.878], [4.253, 4.158, 8.696], [6.972, 8.482, 12.247], [7.31, 9.97, 7.343], [1.51, 6.321, 9.938], [10.261, 8.148, 11.367], [4.71, 5.647, 6.471], [8.728, 3.706, 10.438], [0.608, 2.029, 8.117], [0.932, 1.259, 5.607], [1.058, 0.783, 10.364], [3.703, 7.352, 8.149], [4.609, 4.664, 11.272], [5.804, 9.42, 7.412], [5.493, 2.355, 10.29], [9.043, 5.689, 12.661], [8.168, 1.87, 6.962], [10.442, 1.581, 9.512], [9.794, 10.191, 6.839], [7.435, 5.614, 17.966], [7.063, 0.444, 11.451], [2.682, 6.129, 12.294], [0.265, 6.257, 5.718], [1.03, 7.616, 7.791], [5.348, 8.243, 6.343], [2.071, 10.156, 7.26], [5.714, 8.797, 8.915], [7.937, 3.423, 7.335], [10.113, 2.872, 10.409], [8.584, 0.428, 7.586], [2.617, 1.166, 10.507], [4.328, 3.503, 10.197], [2.436, 7.099, 11.023], [6.418, 3.913, 7.158], [10.377, 4.962, 6.625], [2.784, 7.264, 5.733], [3.98, 7.493, 10.55], [1.412, 8.376, 11.421], [8.905, 5.166, 11.101], [3.267, 7.487, 18.438], [0.256, 6.779, 8.956], [6.489, 1.964, 11.533], [9.965, 7.024, 12.489], [2.973, 2.084, 7.037], [9.782, 7.657, 9.865], [0.846, 8.879, 5.391], [9.606, 4.516, 13.603], [8.918, 4.305, 6.38], [9.582, 0.348, 14.596], [4.124, 0.826, 25.751], [10.744, 7.824, 24.288], [6.61, 2.574, 23.988], [5.834, 6.096, 21.35], [6.608, 6.073, 23.995], [7.719, 6.583, 20.606], [0.904, 2.886, 19.622], [3.413, 2.508, 20.937], [4.337, 9.703, 16.811], [5.646, 7.95, 22.127], [1.359, 9.572, 23.995], [3.732, 5.708, 20.883], [1.357, 6.075, 24.001], [4.574, 2.514, 14.43], [7.033, 1.199, 20.718], [2.831, 2.575, 25.38], [3.453, 0.421, 18.171], [9.373, 4.323, 25.756], [9.334, 2.579, 23.792], [6.437, 8.03, 17.165], [4.999, 0.554, 22.045], [4.087, 2.581, 23.796], [1.442, 0.784, 22.125], [10.744, 4.324, 24.285], [1.597, 2.663, 21.468], [1.069, 4.452, 22.138], [7.229, 0.75, 18.742], [5.384, 2.547, 20.711], [6.609, 9.573, 23.992], [4.892, 5.268, 17.1], [1.979, 4.984, 17.931], [4.085, 9.572, 23.799], [4.122, 4.323, 25.754], [9.331, 6.073, 23.799], [2.83, 6.073, 25.384], [3.095, 10.157, 22.023], [10.809, 7.504, 22.249], [6.625, 9.711, 21.416], [2.83, 9.572, 25.383], [10.193, 9.426, 17.821], [9.373, 0.826, 25.746], [9.371, 7.824, 25.758], [8.079, 9.572, 25.38], [3.154, 10.076, 19.98], [10.747, 0.824, 24.279], [6.932, 4.322, 25.805], [4.082, 6.073, 23.798], [8.081, 2.575, 25.376], [4.122, 7.823, 25.753], [5.497, 0.824, 24.281], [6.934, 0.826, 25.806], [1.682, 4.322, 25.812], [2.002, 6.259, 21.876], [8.079, 6.072, 25.383], [1.86, 6.711, 15.187], [3.869, 5.596, 18.754], [1.684, 0.825, 25.806], [1.681, 7.826, 25.815], [6.931, 7.824, 25.808], [2.702, 8.254, 21.479], [10.746, 9.036, 19.852], [9.12, 0.346, 18.534], [5.493, 4.323, 24.28], [9.333, 9.57, 23.797], [0.695, 7.443, 17.581], [6.991, 10.548, 16.648], [1.359, 2.576, 23.992], [5.494, 7.822, 24.282], [8.822, 7.955, 18.636], [9.483, 7.722, 20.798], [3.962, 4.282, 13.807], [6.569, 9.32, 19.495], [2.409, 1.933, 17.385], [2.785, 1.443, 14.461], [1.114, 3.204, 17.782], [6.272, 8.192, 14.685], [8.284, 10.322, 13.756], [9.506, 3.776, 15.429], [9.852, 2.952, 17.252], [9.76, 5.806, 15.952], [0.434, 10.589, 13.589], [5.272, 4.022, 19.24], [5.788, 9.648, 15.764], [6.328, 3.985, 17.329], [1.222, 6.635, 20.085], [5.264, 0.314, 14.582], [5.798, 4.172, 21.997], [2.871, 9.173, 14.169], [8.465, 9.161, 21.492], [9.879, 9.968, 15.888], [5.354, 2.778, 16.16], [9.52, 1.948, 14.754], [5.521, 6.767, 19.451], [5.054, 1.268, 18.933], [7.104, 7.259, 18.551], [1.011, 4.072, 15.864], [2.238, 10.561, 13.494], [2.044, 8.368, 19.528], [0.968, 6.071, 16.452], [7.716, 4.024, 15.887], [1.704, 9.776, 17.986], [7.253, 2.688, 18.32]]}, "run_times": ["melt and quench of 2 cells with the learned potential PET-MAD, 64 runs (174 atoms): 3,138 to 5,772 s each on 4 vCPUs (AMD EPYC, Intel Xeon).", "r²SCAN relaxation, 128 runs (174 atoms): 139 to 947 s each on 16 vCPUs (AMD EPYC, Intel Xeon).", "HSE06 single point, 4 runs (174 atoms): 534 to 1,585 s each on 16 vCPUs (AMD EPYC, Intel Xeon)."]}